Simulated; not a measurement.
{"fragment": "SiHI", "formula": "SiHI", "face": "CoSi₂(111)", "about": "Part of a network of reactions for the thermal atomic layer deposition of CoSi2 on itself. The slab was cut from the crystal at rev-vdW-DF2's lattice (a = 5.349 Å), and is 10.7 Å thick, with its lowest 50% of atoms held and Si outermost. In rev-vdW-DF2 it had the lowest surface energy of 18 endings of 9 low-index faces that aren't polar, each in its smallest cell, at chemical potentials midway between those of the film's equilibria with its two neighbouring solids. In rev-vdW-DF2's tests of this slab with Cl, CO and an adatom, a finer k-mesh than the energies' moved an energy of adsorption by up to 0.02 eV (1.6%), a wider cell (where the site was the same) by 0.01 eV (1.2%), and more held layers by 0.09 eV (7.5%), where the percentages are of those energies' mean size.", "method": "Plane-wave PAW DFT. rev-vdW-DF2 made the structures and vibrations, from starts that learned potentials proposed, and r²SCAN+rVV10, optB88-vdW and RPBE are single points on those structures. optB88-vdW is close kin to rev-vdW-DF2, so their agreement shows little, and RPBE has no dispersion, so it binds large fragments too weakly. A star marks what is adsorbed. Each fragment is alone in its cell on a clean face, where a film that grows is crowded and rough. Energies are electronic, with no zero-point energy unless they say so. The slab is Co36Si72, with its lowest 54 atoms held, in a cell of 1.12 nm² by 27.5 Å, with a dipole correction. Its k-mesh is 2×2 shifted for structures and 3×3 shifted for energies, which are extrapolated from a Gaussian smearing of 0.2 eV. Each energy had a search for lower electronic states. rev-vdW-DF2's also tested for a magnet, and the other methods have spin only where it found one. Free molecules and solids were relaxed in rev-vdW-DF2 too, in cells and meshes of their own, and each method has one cutoff for them and the slab. Atoms count as bonded within 1.22 times the sum of their covalent radii plus 0.1 Å, and hollows of different stacking aren't told apart. Wavenumbers are with the slab held still, so by the reduced mass the stretch of a bond to one of its atoms is too low, by up to about half where that atom is much the lighter.", "search": "The learned potential PET-MAD relaxed 40 starts, which were made by docking it at random sites. It then tried 16 changes to the lowest. Another learned potential relaxed 96 more starts. DFT relaxed 4 of the proposed structures.", "known_errors": ["Against 9 binding energies of H, O and small molecules on Ru, Rh and Ir, derived from measurements, the mean absolute error was 0.33 eV (29% of the mean size) in rev-vdW-DF2, 0.49 (43%) in r²SCAN+rVV10, 0.33 (29%) in optB88-vdW and 0.29 (25%) in RPBE. In rev-vdW-DF2, all of them were too strong. RPBE's error is mostly that of NH₃ and two alkanes, which it binds too weakly or not at all. In rev-vdW-DF2, 7 differences between them of over 0.2 eV (0.61 on average) were 25% off, and 100% had the right sign. So rev-vdW-DF2 missed our pass mark (0.2 eV and 25%, with differences under 50% off and 85% right in sign). Trends between faces are barely tested. No measured case had a halogen, a precursor or a large ligand, or was on Mo or a compound.", "A random 75 early fragments were searched again, about three times as hard and from another seed. In rev-vdW-DF2 that found a state over 0.1 eV lower (3% of a mean formation energy) in 6 of them, by at most 0.8 eV. The larger ones among them had had about 50 to 65 starts on PET-MAD, where later ones have 112."], "first_starts_that_became_something_else_on_PET-MAD": {"SiH* + I*": 6}, "formation_energy_eV": {"reaction": "SiH4(g) + HI(g) → SiHI* + 2 H2(g)", "rev-vdW-DF2": -1.74, "r²SCAN+rVV10": -1.94, "optB88-vdW": -1.67, "RPBE": -1.16, "range": "0.78 eV, 48% of their mean size (0.27 eV without RPBE)", "signs": "agree"}, "in_rev-vdW-DF2": {"bonded": "Si to 1 Co and 2 Si", "bonds_to_the_slab_Å": {"Si1–Co(s)": [2.25], "Si1–Si(s)": [2.42, 2.65]}, "own_bonds_Å": {"Si1–H2": 1.5, "Si1–I3": 2.48}, "bader_charge_e": 0.09, "bader_charges_e": {"Si1": 1.16, "H2": -0.6, "I3": -0.47}, "work_function_eV": {"clean": 5.15, "with_it": 5.04}, "d_band_centre_of_the_bonded_atoms_when_clean_eV": -1.26, "largest_move_of_a_slab_atom_Å": 0.11, "wavenumbers_cm-1": "17 25 75 163 239 390 451 688 2118", "poses_and_their_eV_above_it_on_the_structures_mesh": [["Si to 1 Co and 2 Si", 0.0], ["Si to 1 Co and 2 Si; I to 1 Co and 2 Si", 0.23]], "structure_Å": "Si1 0.00 0.00 1.56; H2 0.28 -1.29 2.27; I3 -0.15 1.72 3.34; Co(s) 0.19 0.60 -0.60; Si(s) 2.11 -0.50 0.02; Si(s) -1.83 -0.51 0.05"}, "run_times": ["a search for a fragment's poses with the learned potential PET-MAD (111 atoms): 325 s on 16 vCPUs (AMD EPYC).", "relaxations with a learned potential, and not DFT (111 atoms): 9 s on one shared H100.", "rev-vdW-DF2 relaxation of a slab, 5 runs (108 to 111 atoms): 32 to 183 s each on 16 vCPUs (AMD EPYC).", "rev-vdW-DF2 single point on a slab, with a search for lower electronic states, 3 runs (108 to 111 atoms): 19 to 404 s each on 16 vCPUs (AMD EPYC).", "r²SCAN+rVV10 single point on a slab, with a search for lower electronic states, 2 runs (108 to 111 atoms): 115 to 221 s each on 16 vCPUs (AMD EPYC).", "optB88-vdW single point on a slab, with a search for lower electronic states, 2 runs (108 to 111 atoms): 45 to 78 s each on 16 vCPUs (AMD EPYC).", "RPBE single point on a slab, with a search for lower electronic states, 2 runs (108 to 111 atoms): 34 to 77 s each on 16 vCPUs (AMD EPYC).", "rev-vdW-DF2 force constants of an adsorbate by finite differences in the DFT code (111 atoms): 404 s on 16 vCPUs (AMD EPYC)."]}